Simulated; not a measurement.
{"formula": "PdPtGe2", "space_group": "Pmc2_1", "property": "Bader charges", "method": {"name": "r²SCAN, with Bader's analysis of the density", "program": "our DFT code", "known_error": "In our tests on over 100 crystals, our DFT code's and VASP's mean charges of an element differed by 0.01 e in the median, and by about 0.3 e at most, in perchlorates, where our DFT code's match a calculation with all the electrons."}, "notes": ["Sites are numbered by element in the order of the structure's list, and are given only where an element's atoms differ by 0.05 e or more.", "A Bader charge is not an oxidation state: in a salt it's usually smaller, and in an alloy it also counts how the atoms share the space.", "Our own script averages the atoms' charges, and gives any maximum of the density on a bond between two like atoms of a non-metal or metalloid to those atoms.", "Electrons between the atoms, as in an electride, count as an atom's unless the density has a maximum there.", "The values leave out spin–orbit coupling."], "caution": "The crystal's structure or ground state is in some doubt; see the notes after the results.", "structure": {"cell": {"a": 3.643, "b": 6.209, "c": 5.766}, "sites": [["Pd", "2a", 0, 0.0541, 0], ["Pt", "2b", 0.5, 0.4397, 0.0011], ["Ge", "2a", 0, 0.3336, 0.313], ["Ge", "2b", 0.5, 0.1682, 0.6878]], "relaxed_in": "r²SCAN", "starting_structure": "a calculated one from the Open Quantum Materials Database"}, "values": {"mean_charges_e": {"Pd": -0.33, "Pt": -0.67, "Ge": 0.5}, "charges_of_unlike_sites_e": {"Ge1": 0.53, "Ge2": 0.47}, "mean_basin_volumes_Å3": {"Pd": 16.8, "Pt": 19.4, "Ge": 14.5}}, "ground_state": {"method": "r²SCAN", "program": "our DFT code", "energy_above_hull_meV_per_atom": 13, "magnetic_order": "none"}, "notes_on_the_results": {"notes": ["The remaining notes are on the crystal's structure and ground state.", "The crystal lies 13 meV per atom above another structure of this formula, one from OQMD in space group P2_1/m."]}, "run_times": {"this_property": ["Our DFT code, r²SCAN single point with Bader charges (8 atoms, 672 k-points): 99 s on 4 vCPUs (Intel Xeon)."]}}